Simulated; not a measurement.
{"formula": "Ac4Cu3GaO12", "space_group": "Im-3m", "property": "band gap", "method": {"name": "HSE06, without phonons or spin–orbit coupling", "program": "dft", "known_error": "In our tests on nine magnetic oxides of copper, HSE06's gap was always wider than the measured one, by 1.4 eV on average."}, "notes": ["HSE06 can hold up moments and open a false gap in a compound of more than divalent copper that is really a metal.", "HSE06 with spin–orbit coupling isn't set up here for magnets.", "Spin–orbit coupling, which is left out, may change this gap.", "The remaining notes are on the crystal's structure and ground state.", "Without a U, r²SCAN can turn an insulating oxide or halide with moments into a metal.", "r²SCAN can give a metal moments that are too large, or that the real one lacks, and can choose the wrong order."], "structure": {"cell": {"a": 7.849}, "sites": [["Cu", "6b", 0, 0.5, 0.5], ["Ga", "2a", 0, 0, 0], ["Ac", "8c", 0.25, 0.25, 0.25], ["O", "12d", 0.25, 0, 0.5], ["O", "12e", 0.2499, 0, 0]], "relaxed_in": "r²SCAN", "starting_structure": "a calculated one from the Alexandria database"}, "values": {"band_gap_eV": 1.02, "gap_type": null, "least_direct_gap_eV": null, "band_gap_with_spin_orbit_eV": null, "sizes_of_the_largest_moments_within_atomic_spheres_μB": {"Cu": 1.0, "O": 0.12}}, "ground_state": {"method": "r²SCAN", "program": "dft", "energy_above_hull_meV_per_atom": 20, "band_gap_eV": 0.0, "band_gap_with_spin_orbit_eV": 0.0, "magnetic_order": "antiferromagnetic"}, "notes_on_the_results": {"notes": ["Whether the gap is direct is left open, since the calculated cell, of 40 atoms, is nearly 8 copies of a smaller one, whose bands it folds together.", "The structure was relaxed as a metal's, since r²SCAN leaves it no gap."]}, "run_times": {"this_property": ["HSE06 single point with band energies, 2 runs (40 atoms, 3×3×3 k-mesh, bands at 3 k-points, spin-polarised): 94 s to 1.7 min each on 32 vCPUs (Intel Xeon)."]}}